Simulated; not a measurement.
{"formula": "Ba2GaAsP", "space_group": "Pmmn", "property": "band gap", "method": {"name": "HSE06, without phonons or spin–orbit coupling", "program": "dft", "known_error": "In our tests HSE06 closed several narrow gaps, of up to 0.3 eV, and an optical one of 0.75 eV. A zero can also be false where the real crystal has a lower symmetry."}, "values": {"band_gap_eV": 0.0}, "structure": {"origin_choice": 2, "cell": {"a": 4.424, "b": 8.63, "c": 7.924}, "sites": [["Ba", "4e", 0.25, 0.0145, 0.2351], ["Ga", "2a", 0.25, 0.25, 0.5873], ["As", "2a", 0.25, 0.25, 0.8909], ["P", "2b", 0.25, 0.75, 0.5463]], "relaxed_in": "r²SCAN+rVV10", "starting_structure": "a calculated one from the Alexandria database"}, "ground_state": {"method": "r²SCAN+rVV10", "program": "dft", "energy_above_hull_meV_per_atom": 94, "band_gap_eV": 0.0, "magnetic_order": "none"}, "run_times": {"this_property": ["HSE06 single point with band energies (10 atoms, 54 k-points, bands at 13 k-points): 20 s on 16 vCPUs (AMD EPYC)."]}}